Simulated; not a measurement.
{"series": "on α-cristobalite SiO₂(101) with 4.9 single silanols per nm²: first TiL₄ binds at O–H and loses L as HL; and in this step NH₃ replaces the grafted group's L with NH₂, releasing HL", "what_changes": "the ligand L", "about": "These values are gathered from the members' own records, and the series may have further members that aren't given here. A pair of members is compared in the methods that have both. The methods disagree on it if two put it in opposite orders, each by more than any stated margin, and it's otherwise too close to tell if one is within that margin. Signs are counted likewise. A percentage is null where the mean size is within the margin. Agreement between methods doesn't show that they're right.", "quantities": [{"quantity": "the barrier from the lowest earlier minimum on the surface to the saddle, in eV", "methods_and_checks": [{"for": ["Br", "I"], "about": "Plane-wave PAW DFT on slabs in VASP 6.6.1, with no zero-point terms. A learned potential proposed the structures, r²SCAN+rVV10 converged them, and any other method is a single point on those. This sort of step missed our check against measurements. Against 4 measured apparent activation energies, of silanes with silica's OH and of water with Al–CH₃, with zero-point terms added, r²SCAN+rVV10 was off by 0.27 eV on average (31% of their mean size), and too low in 2. On the same structures the error was 0.26 eV (30%) in HSE06-D3(BJ), 0.28 eV (33%) in rev-vdW-DF2, 0.48 eV (56%) in RPBE. Of 5 differences over 0.3 eV between those cases, r²SCAN+rVV10 had the right sign in 3, and was off by 0.45 eV (55%) on average. One reference was measured in supercritical CO₂, and one is our slope through two measured rates. No barrier of a metal precursor, or on a nitride, was checked. As a rough test of energies, one molecule's ligand exchanges in r²SCAN+rVV10 released this share of a whole cycle's measured heat, which includes the film's condensation: 72% for Al₂O₃. These checks, and any counts of repeated searches, are from calculations in our DFT code, another code. On our DFT code's structures for 81 cases, VASP's barriers and energies differed from that code's by a mean 0.016 eV in r²SCAN+rVV10 (1.4% of their mean size), by 0.009 eV or less in HSE06-D3(BJ) and RPBE (under 1%), and by 0.031 eV in rev-vdW-DF2 (3%). In the 38 quickest of 64 cases that were repeated whole, r²SCAN+rVV10's values differed by a median 0.013 eV (1%). But three of those searches ended with another path or site, and had values up to fourfold, or 1.5 eV, apart. RPBE has no dispersion term, so can put a state that dispersion binds, as it does a large adsorbed molecule, far too high. The methods' agreement is therefore also counted without it. A value “on a cluster” is a hybrid's on the slab, corrected to the named method on a cluster that is cut from it, and so isn't independent of that hybrid's."}, {"for": ["F"], "about": "Plane-wave PAW DFT on slabs in VASP 6.6.1, with no zero-point terms. A learned potential proposed the structures, r²SCAN+rVV10 converged them, and any other method is a single point on those. This sort of step missed our check against measurements. Against 4 measured apparent activation energies, of silanes with silica's OH and of water with Al–CH₃, with zero-point terms added, r²SCAN+rVV10 was off by 0.27 eV on average (31% of their mean size), and too low in 2. On the same structures the error was 0.26 eV (30%) in HSE06-D3(BJ), 0.28 eV (33%) in rev-vdW-DF2, 0.48 eV (56%) in RPBE. Of 5 differences over 0.3 eV between those cases, r²SCAN+rVV10 had the right sign in 3, and was off by 0.45 eV (55%) on average. One reference was measured in supercritical CO₂, and one is our slope through two measured rates. No barrier of a metal precursor, or on a nitride, was checked. As a rough test of energies, one molecule's ligand exchanges in r²SCAN+rVV10 released this share of a whole cycle's measured heat, which includes the film's condensation: 72% for Al₂O₃. These checks, and any counts of repeated searches, are from calculations in our DFT code, another code. On our DFT code's structures for 81 cases, VASP's barriers and energies differed from that code's by a mean 0.016 eV in r²SCAN+rVV10 (1.4% of their mean size), by 0.009 eV or less in HSE06-D3(BJ) and RPBE (under 1%), and by 0.031 eV in rev-vdW-DF2 (3%). In the 38 quickest of 64 cases that were repeated whole, r²SCAN+rVV10's values differed by a median 0.013 eV (1%). But three of those searches ended with another path or site, and had values up to fourfold, or 1.5 eV, apart. RPBE has no dispersion term, so can put a state that dispersion binds, as it does a large adsorbed molecule, far too high. The methods' agreement is therefore also counted without it."}], "members": [{"member": "Br", "r²SCAN+rVV10": 1.6, "CCSD(T) on a cluster": 1.83, "HSE06-D3(BJ)": 1.62, "rev-vdW-DF2": 1.51, "RPBE": 1.5, "ωB97M-V on a cluster": 1.78}, {"member": "F", "note": "Its own record lists a doubt.", "r²SCAN+rVV10": 1.54, "HSE06-D3(BJ)": 1.5, "rev-vdW-DF2": 1.38, "RPBE": 1.44}, {"member": "I", "r²SCAN+rVV10": 1.59, "CCSD(T) on a cluster": 1.8, "HSE06-D3(BJ)": 1.63, "rev-vdW-DF2": 1.48, "RPBE": 1.41, "ωB97M-V on a cluster": 1.77}], "agreement": {"margin": 0.03, "all methods but CCSD(T) on a cluster and RPBE and ωB97M-V on a cluster": {"on_each_member's_sign": {"agree": 3, "disagree": 0}, "on_each_pair's_order": {"agree": 2, "disagree": 0, "too_close_to_tell": 1}}, "all methods": {"on_each_member's_sign": {"agree": 3, "disagree": 0}, "on_each_pair's_order": {"agree": 1, "disagree": 0, "too_close_to_tell": 2}}, "HSE06-D3(BJ) against r²SCAN+rVV10": {"on_each_member's_sign": {"agree": 3, "disagree": 0}, "on_each_pair's_order": {"agree": 2, "disagree": 0, "too_close_to_tell": 1}, "mean_difference": 0.00667, "mean_absolute_difference_as_percent_of_the_mean_size": 2.1, "mean_absolute_difference_in_changes_between_members_as_percent_of_their_mean_size": 133.3}, "rev-vdW-DF2 against r²SCAN+rVV10": {"on_each_member's_sign": {"agree": 3, "disagree": 0}, "on_each_pair's_order": {"agree": 2, "disagree": 0, "too_close_to_tell": 1}, "mean_difference": -0.12, "mean_absolute_difference_as_percent_of_the_mean_size": 7.6, "mean_absolute_difference_in_changes_between_members_as_percent_of_their_mean_size": 116.7}, "RPBE against r²SCAN+rVV10": {"on_each_member's_sign": {"agree": 3, "disagree": 0}, "on_each_pair's_order": {"agree": 1, "disagree": 0, "too_close_to_tell": 2}, "mean_difference": -0.127, "mean_absolute_difference_as_percent_of_the_mean_size": 8.0, "mean_absolute_difference_in_changes_between_members_as_percent_of_their_mean_size": 133.3}, "CCSD(T) on a cluster against r²SCAN+rVV10": {"on_each_member's_sign": {"agree": 2, "disagree": 0}, "on_each_pair's_order": {"agree": 0, "disagree": 0, "too_close_to_tell": 1}, "mean_difference": 0.22, "mean_absolute_difference_as_percent_of_the_mean_size": 13.8, "mean_absolute_difference_in_changes_between_members_as_percent_of_their_mean_size": null}, "ωB97M-V on a cluster against r²SCAN+rVV10": {"on_each_member's_sign": {"agree": 2, "disagree": 0}, "on_each_pair's_order": {"agree": 0, "disagree": 0, "too_close_to_tell": 1}, "mean_difference": 0.18, "mean_absolute_difference_as_percent_of_the_mean_size": 11.3, "mean_absolute_difference_in_changes_between_members_as_percent_of_their_mean_size": null}}}, {"quantity": "the largest rise on the whole way from the reactants to the products, any desorption included, in eV", "methods_and_checks": [{"for": ["Br", "I"], "about": "Plane-wave PAW DFT on slabs in VASP 6.6.1, with no zero-point terms. A learned potential proposed the structures, r²SCAN+rVV10 converged them, and any other method is a single point on those. This sort of step missed our check against measurements. Against 4 measured apparent activation energies, of silanes with silica's OH and of water with Al–CH₃, with zero-point terms added, r²SCAN+rVV10 was off by 0.27 eV on average (31% of their mean size), and too low in 2. On the same structures the error was 0.26 eV (30%) in HSE06-D3(BJ), 0.28 eV (33%) in rev-vdW-DF2, 0.48 eV (56%) in RPBE. Of 5 differences over 0.3 eV between those cases, r²SCAN+rVV10 had the right sign in 3, and was off by 0.45 eV (55%) on average. One reference was measured in supercritical CO₂, and one is our slope through two measured rates. No barrier of a metal precursor, or on a nitride, was checked. As a rough test of energies, one molecule's ligand exchanges in r²SCAN+rVV10 released this share of a whole cycle's measured heat, which includes the film's condensation: 72% for Al₂O₃. These checks, and any counts of repeated searches, are from calculations in our DFT code, another code. On our DFT code's structures for 81 cases, VASP's barriers and energies differed from that code's by a mean 0.016 eV in r²SCAN+rVV10 (1.4% of their mean size), by 0.009 eV or less in HSE06-D3(BJ) and RPBE (under 1%), and by 0.031 eV in rev-vdW-DF2 (3%). In the 38 quickest of 64 cases that were repeated whole, r²SCAN+rVV10's values differed by a median 0.013 eV (1%). But three of those searches ended with another path or site, and had values up to fourfold, or 1.5 eV, apart. RPBE has no dispersion term, so can put a state that dispersion binds, as it does a large adsorbed molecule, far too high. The methods' agreement is therefore also counted without it. A value “on a cluster” is a hybrid's on the slab, corrected to the named method on a cluster that is cut from it, and so isn't independent of that hybrid's."}, {"for": ["F"], "about": "Plane-wave PAW DFT on slabs in VASP 6.6.1, with no zero-point terms. A learned potential proposed the structures, r²SCAN+rVV10 converged them, and any other method is a single point on those. This sort of step missed our check against measurements. Against 4 measured apparent activation energies, of silanes with silica's OH and of water with Al–CH₃, with zero-point terms added, r²SCAN+rVV10 was off by 0.27 eV on average (31% of their mean size), and too low in 2. On the same structures the error was 0.26 eV (30%) in HSE06-D3(BJ), 0.28 eV (33%) in rev-vdW-DF2, 0.48 eV (56%) in RPBE. Of 5 differences over 0.3 eV between those cases, r²SCAN+rVV10 had the right sign in 3, and was off by 0.45 eV (55%) on average. One reference was measured in supercritical CO₂, and one is our slope through two measured rates. No barrier of a metal precursor, or on a nitride, was checked. As a rough test of energies, one molecule's ligand exchanges in r²SCAN+rVV10 released this share of a whole cycle's measured heat, which includes the film's condensation: 72% for Al₂O₃. These checks, and any counts of repeated searches, are from calculations in our DFT code, another code. On our DFT code's structures for 81 cases, VASP's barriers and energies differed from that code's by a mean 0.016 eV in r²SCAN+rVV10 (1.4% of their mean size), by 0.009 eV or less in HSE06-D3(BJ) and RPBE (under 1%), and by 0.031 eV in rev-vdW-DF2 (3%). In the 38 quickest of 64 cases that were repeated whole, r²SCAN+rVV10's values differed by a median 0.013 eV (1%). But three of those searches ended with another path or site, and had values up to fourfold, or 1.5 eV, apart. RPBE has no dispersion term, so can put a state that dispersion binds, as it does a large adsorbed molecule, far too high. The methods' agreement is therefore also counted without it."}], "members": [{"member": "Br", "r²SCAN+rVV10": 1.93, "CCSD(T) on a cluster": 1.89, "HSE06-D3(BJ)": 1.94, "rev-vdW-DF2": 1.8, "RPBE": 1.5, "ωB97M-V on a cluster": 1.87}, {"member": "F", "note": "Its own record lists a doubt.", "r²SCAN+rVV10": 2.24, "HSE06-D3(BJ)": 2.05, "rev-vdW-DF2": 2.06, "RPBE": 1.76}, {"member": "I", "r²SCAN+rVV10": 1.85, "CCSD(T) on a cluster": 1.84, "HSE06-D3(BJ)": 1.93, "rev-vdW-DF2": 1.71, "RPBE": 1.41, "ωB97M-V on a cluster": 1.83}], "agreement": {"margin": 0.03, "all methods but CCSD(T) on a cluster and RPBE and ωB97M-V on a cluster": {"on_each_member's_sign": {"agree": 3, "disagree": 0}, "on_each_pair's_order": {"agree": 2, "disagree": 0, "too_close_to_tell": 1}}, "all methods": {"on_each_member's_sign": {"agree": 3, "disagree": 0}, "on_each_pair's_order": {"agree": 2, "disagree": 0, "too_close_to_tell": 1}}, "HSE06-D3(BJ) against r²SCAN+rVV10": {"on_each_member's_sign": {"agree": 3, "disagree": 0}, "on_each_pair's_order": {"agree": 2, "disagree": 0, "too_close_to_tell": 1}, "mean_difference": -0.0333, "mean_absolute_difference_as_percent_of_the_mean_size": 4.7, "mean_absolute_difference_in_changes_between_members_as_percent_of_their_mean_size": 69.2}, "rev-vdW-DF2 against r²SCAN+rVV10": {"on_each_member's_sign": {"agree": 3, "disagree": 0}, "on_each_pair's_order": {"agree": 3, "disagree": 0}, "mean_difference": -0.15, "mean_absolute_difference_as_percent_of_the_mean_size": 7.5, "mean_absolute_difference_in_changes_between_members_as_percent_of_their_mean_size": 12.8}, "RPBE against r²SCAN+rVV10": {"on_each_member's_sign": {"agree": 3, "disagree": 0}, "on_each_pair's_order": {"agree": 3, "disagree": 0}, "mean_difference": -0.45, "mean_absolute_difference_as_percent_of_the_mean_size": 22.4, "mean_absolute_difference_in_changes_between_members_as_percent_of_their_mean_size": 12.8}, "CCSD(T) on a cluster against r²SCAN+rVV10": {"on_each_member's_sign": {"agree": 2, "disagree": 0}, "on_each_pair's_order": {"agree": 1, "disagree": 0}, "mean_difference": -0.025, "mean_absolute_difference_as_percent_of_the_mean_size": 1.3, "mean_absolute_difference_in_changes_between_members_as_percent_of_their_mean_size": 37.5}, "ωB97M-V on a cluster against r²SCAN+rVV10": {"on_each_member's_sign": {"agree": 2, "disagree": 0}, "on_each_pair's_order": {"agree": 1, "disagree": 0}, "mean_difference": -0.04, "mean_absolute_difference_as_percent_of_the_mean_size": 2.1, "mean_absolute_difference_in_changes_between_members_as_percent_of_their_mean_size": 50.0}}}, {"quantity": "the saddle's energy from the gas, in eV", "methods_and_checks": [{"for": ["Br", "I"], "about": "Plane-wave PAW DFT on slabs in VASP 6.6.1, with no zero-point terms. A learned potential proposed the structures, r²SCAN+rVV10 converged them, and any other method is a single point on those. This sort of step missed our check against measurements. Against 4 measured apparent activation energies, of silanes with silica's OH and of water with Al–CH₃, with zero-point terms added, r²SCAN+rVV10 was off by 0.27 eV on average (31% of their mean size), and too low in 2. On the same structures the error was 0.26 eV (30%) in HSE06-D3(BJ), 0.28 eV (33%) in rev-vdW-DF2, 0.48 eV (56%) in RPBE. Of 5 differences over 0.3 eV between those cases, r²SCAN+rVV10 had the right sign in 3, and was off by 0.45 eV (55%) on average. One reference was measured in supercritical CO₂, and one is our slope through two measured rates. No barrier of a metal precursor, or on a nitride, was checked. As a rough test of energies, one molecule's ligand exchanges in r²SCAN+rVV10 released this share of a whole cycle's measured heat, which includes the film's condensation: 72% for Al₂O₃. These checks, and any counts of repeated searches, are from calculations in our DFT code, another code. On our DFT code's structures for 81 cases, VASP's barriers and energies differed from that code's by a mean 0.016 eV in r²SCAN+rVV10 (1.4% of their mean size), by 0.009 eV or less in HSE06-D3(BJ) and RPBE (under 1%), and by 0.031 eV in rev-vdW-DF2 (3%). In the 38 quickest of 64 cases that were repeated whole, r²SCAN+rVV10's values differed by a median 0.013 eV (1%). But three of those searches ended with another path or site, and had values up to fourfold, or 1.5 eV, apart. RPBE has no dispersion term, so can put a state that dispersion binds, as it does a large adsorbed molecule, far too high. The methods' agreement is therefore also counted without it. A value “on a cluster” is a hybrid's on the slab, corrected to the named method on a cluster that is cut from it, and so isn't independent of that hybrid's."}, {"for": ["F"], "about": "Plane-wave PAW DFT on slabs in VASP 6.6.1, with no zero-point terms. A learned potential proposed the structures, r²SCAN+rVV10 converged them, and any other method is a single point on those. This sort of step missed our check against measurements. Against 4 measured apparent activation energies, of silanes with silica's OH and of water with Al–CH₃, with zero-point terms added, r²SCAN+rVV10 was off by 0.27 eV on average (31% of their mean size), and too low in 2. On the same structures the error was 0.26 eV (30%) in HSE06-D3(BJ), 0.28 eV (33%) in rev-vdW-DF2, 0.48 eV (56%) in RPBE. Of 5 differences over 0.3 eV between those cases, r²SCAN+rVV10 had the right sign in 3, and was off by 0.45 eV (55%) on average. One reference was measured in supercritical CO₂, and one is our slope through two measured rates. No barrier of a metal precursor, or on a nitride, was checked. As a rough test of energies, one molecule's ligand exchanges in r²SCAN+rVV10 released this share of a whole cycle's measured heat, which includes the film's condensation: 72% for Al₂O₃. These checks, and any counts of repeated searches, are from calculations in our DFT code, another code. On our DFT code's structures for 81 cases, VASP's barriers and energies differed from that code's by a mean 0.016 eV in r²SCAN+rVV10 (1.4% of their mean size), by 0.009 eV or less in HSE06-D3(BJ) and RPBE (under 1%), and by 0.031 eV in rev-vdW-DF2 (3%). In the 38 quickest of 64 cases that were repeated whole, r²SCAN+rVV10's values differed by a median 0.013 eV (1%). But three of those searches ended with another path or site, and had values up to fourfold, or 1.5 eV, apart. RPBE has no dispersion term, so can put a state that dispersion binds, as it does a large adsorbed molecule, far too high. The methods' agreement is therefore also counted without it."}], "members": [{"member": "Br", "r²SCAN+rVV10": 0.38, "CCSD(T) on a cluster": 0.63, "HSE06-D3(BJ)": 0.41, "rev-vdW-DF2": 0.41, "RPBE": 0.94, "ωB97M-V on a cluster": 0.56}, {"member": "F", "note": "Its own record lists a doubt.", "r²SCAN+rVV10": 0.46, "HSE06-D3(BJ)": 0.51, "rev-vdW-DF2": 0.42, "RPBE": 0.91}, {"member": "I", "r²SCAN+rVV10": 0.37, "CCSD(T) on a cluster": 0.61, "HSE06-D3(BJ)": 0.4, "rev-vdW-DF2": 0.41, "RPBE": 0.9, "ωB97M-V on a cluster": 0.5}], "agreement": {"margin": 0.03, "all methods but CCSD(T) on a cluster and RPBE and ωB97M-V on a cluster": {"on_each_member's_sign": {"agree": 3, "disagree": 0}, "on_each_pair's_order": {"agree": 0, "disagree": 0, "too_close_to_tell": 3}}, "all methods": {"on_each_member's_sign": {"agree": 3, "disagree": 0}, "on_each_pair's_order": {"agree": 0, "disagree": 0, "too_close_to_tell": 3}}, "HSE06-D3(BJ) against r²SCAN+rVV10": {"on_each_member's_sign": {"agree": 3, "disagree": 0}, "on_each_pair's_order": {"agree": 2, "disagree": 0, "too_close_to_tell": 1}, "mean_difference": 0.0367, "mean_absolute_difference_as_percent_of_the_mean_size": 9.1, "mean_absolute_difference_in_changes_between_members_as_percent_of_their_mean_size": 22.2}, "rev-vdW-DF2 against r²SCAN+rVV10": {"on_each_member's_sign": {"agree": 3, "disagree": 0}, "on_each_pair's_order": {"agree": 0, "disagree": 0, "too_close_to_tell": 3}, "mean_difference": 0.01, "mean_absolute_difference_as_percent_of_the_mean_size": 9.1, "mean_absolute_difference_in_changes_between_members_as_percent_of_their_mean_size": 88.9}, "RPBE against r²SCAN+rVV10": {"on_each_member's_sign": {"agree": 3, "disagree": 0}, "on_each_pair's_order": {"agree": 0, "disagree": 0, "too_close_to_tell": 3}, "mean_difference": 0.513, "mean_absolute_difference_as_percent_of_the_mean_size": 127.3, "mean_absolute_difference_in_changes_between_members_as_percent_of_their_mean_size": 122.2}, "CCSD(T) on a cluster against r²SCAN+rVV10": {"on_each_member's_sign": {"agree": 2, "disagree": 0}, "on_each_pair's_order": {"agree": 0, "disagree": 0, "too_close_to_tell": 1}, "mean_difference": 0.245, "mean_absolute_difference_as_percent_of_the_mean_size": 65.3, "mean_absolute_difference_in_changes_between_members_as_percent_of_their_mean_size": null}, "ωB97M-V on a cluster against r²SCAN+rVV10": {"on_each_member's_sign": {"agree": 2, "disagree": 0}, "on_each_pair's_order": {"agree": 0, "disagree": 0, "too_close_to_tell": 1}, "mean_difference": 0.155, "mean_absolute_difference_as_percent_of_the_mean_size": 41.3, "mean_absolute_difference_in_changes_between_members_as_percent_of_their_mean_size": null}}}, {"quantity": "the adsorption energy, in eV", "methods_and_checks": [{"for": ["Br", "I"], "about": "Plane-wave PAW DFT on slabs in VASP 6.6.1, with no zero-point terms. A learned potential proposed the structures, r²SCAN+rVV10 converged them, and any other method is a single point on those. This sort of step missed our check against measurements. Against 4 measured apparent activation energies, of silanes with silica's OH and of water with Al–CH₃, with zero-point terms added, r²SCAN+rVV10 was off by 0.27 eV on average (31% of their mean size), and too low in 2. On the same structures the error was 0.26 eV (30%) in HSE06-D3(BJ), 0.28 eV (33%) in rev-vdW-DF2, 0.48 eV (56%) in RPBE. Of 5 differences over 0.3 eV between those cases, r²SCAN+rVV10 had the right sign in 3, and was off by 0.45 eV (55%) on average. One reference was measured in supercritical CO₂, and one is our slope through two measured rates. No barrier of a metal precursor, or on a nitride, was checked. As a rough test of energies, one molecule's ligand exchanges in r²SCAN+rVV10 released this share of a whole cycle's measured heat, which includes the film's condensation: 72% for Al₂O₃. These checks, and any counts of repeated searches, are from calculations in our DFT code, another code. On our DFT code's structures for 81 cases, VASP's barriers and energies differed from that code's by a mean 0.016 eV in r²SCAN+rVV10 (1.4% of their mean size), by 0.009 eV or less in HSE06-D3(BJ) and RPBE (under 1%), and by 0.031 eV in rev-vdW-DF2 (3%). In the 38 quickest of 64 cases that were repeated whole, r²SCAN+rVV10's values differed by a median 0.013 eV (1%). But three of those searches ended with another path or site, and had values up to fourfold, or 1.5 eV, apart. RPBE has no dispersion term, so can put a state that dispersion binds, as it does a large adsorbed molecule, far too high. The methods' agreement is therefore also counted without it. A value “on a cluster” is a hybrid's on the slab, corrected to the named method on a cluster that is cut from it, and so isn't independent of that hybrid's."}, {"for": ["F"], "about": "Plane-wave PAW DFT on slabs in VASP 6.6.1, with no zero-point terms. A learned potential proposed the structures, r²SCAN+rVV10 converged them, and any other method is a single point on those. This sort of step missed our check against measurements. Against 4 measured apparent activation energies, of silanes with silica's OH and of water with Al–CH₃, with zero-point terms added, r²SCAN+rVV10 was off by 0.27 eV on average (31% of their mean size), and too low in 2. On the same structures the error was 0.26 eV (30%) in HSE06-D3(BJ), 0.28 eV (33%) in rev-vdW-DF2, 0.48 eV (56%) in RPBE. Of 5 differences over 0.3 eV between those cases, r²SCAN+rVV10 had the right sign in 3, and was off by 0.45 eV (55%) on average. One reference was measured in supercritical CO₂, and one is our slope through two measured rates. No barrier of a metal precursor, or on a nitride, was checked. As a rough test of energies, one molecule's ligand exchanges in r²SCAN+rVV10 released this share of a whole cycle's measured heat, which includes the film's condensation: 72% for Al₂O₃. These checks, and any counts of repeated searches, are from calculations in our DFT code, another code. On our DFT code's structures for 81 cases, VASP's barriers and energies differed from that code's by a mean 0.016 eV in r²SCAN+rVV10 (1.4% of their mean size), by 0.009 eV or less in HSE06-D3(BJ) and RPBE (under 1%), and by 0.031 eV in rev-vdW-DF2 (3%). In the 38 quickest of 64 cases that were repeated whole, r²SCAN+rVV10's values differed by a median 0.013 eV (1%). But three of those searches ended with another path or site, and had values up to fourfold, or 1.5 eV, apart. RPBE has no dispersion term, so can put a state that dispersion binds, as it does a large adsorbed molecule, far too high. The methods' agreement is therefore also counted without it."}], "members": [{"member": "Br", "r²SCAN+rVV10": -1.22, "CCSD(T) on a cluster": -1.2, "HSE06-D3(BJ)": -1.22, "rev-vdW-DF2": -1.09, "RPBE": -0.57, "ωB97M-V on a cluster": -1.22}, {"member": "F", "note": "Its own record lists a doubt.", "r²SCAN+rVV10": -1.09, "HSE06-D3(BJ)": -0.99, "rev-vdW-DF2": -0.96, "RPBE": -0.53}, {"member": "I", "r²SCAN+rVV10": -1.22, "CCSD(T) on a cluster": -1.19, "HSE06-D3(BJ)": -1.24, "rev-vdW-DF2": -1.07, "RPBE": -0.5, "ωB97M-V on a cluster": -1.27}], "agreement": {"margin": 0.03, "all methods but CCSD(T) on a cluster and RPBE and ωB97M-V on a cluster": {"on_each_member's_sign": {"agree": 3, "disagree": 0}, "on_each_pair's_order": {"agree": 2, "disagree": 0, "too_close_to_tell": 1}}, "all methods": {"on_each_member's_sign": {"agree": 3, "disagree": 0}, "on_each_pair's_order": {"agree": 1, "disagree": 1, "too_close_to_tell": 1}}, "HSE06-D3(BJ) against r²SCAN+rVV10": {"on_each_member's_sign": {"agree": 3, "disagree": 0}, "on_each_pair's_order": {"agree": 2, "disagree": 0, "too_close_to_tell": 1}, "mean_difference": 0.0267, "mean_absolute_difference_as_percent_of_the_mean_size": 3.4, "mean_absolute_difference_in_changes_between_members_as_percent_of_their_mean_size": 92.3}, "rev-vdW-DF2 against r²SCAN+rVV10": {"on_each_member's_sign": {"agree": 3, "disagree": 0}, "on_each_pair's_order": {"agree": 2, "disagree": 0, "too_close_to_tell": 1}, "mean_difference": 0.137, "mean_absolute_difference_as_percent_of_the_mean_size": 11.6, "mean_absolute_difference_in_changes_between_members_as_percent_of_their_mean_size": 15.4}, "RPBE against r²SCAN+rVV10": {"on_each_member's_sign": {"agree": 3, "disagree": 0}, "on_each_pair's_order": {"agree": 1, "disagree": 0, "too_close_to_tell": 2}, "mean_difference": 0.643, "mean_absolute_difference_as_percent_of_the_mean_size": 54.7, "mean_absolute_difference_in_changes_between_members_as_percent_of_their_mean_size": 123.1}, "CCSD(T) on a cluster against r²SCAN+rVV10": {"on_each_member's_sign": {"agree": 2, "disagree": 0}, "on_each_pair's_order": {"agree": 0, "disagree": 0, "too_close_to_tell": 1}, "mean_difference": 0.025, "mean_absolute_difference_as_percent_of_the_mean_size": 2.0, "mean_absolute_difference_in_changes_between_members_as_percent_of_their_mean_size": null}, "ωB97M-V on a cluster against r²SCAN+rVV10": {"on_each_member's_sign": {"agree": 2, "disagree": 0}, "on_each_pair's_order": {"agree": 0, "disagree": 0, "too_close_to_tell": 1}, "mean_difference": -0.025, "mean_absolute_difference_as_percent_of_the_mean_size": 2.0, "mean_absolute_difference_in_changes_between_members_as_percent_of_their_mean_size": null}}}, {"quantity": "the reaction energy, in eV", "methods_and_checks": [{"for": ["Br", "I"], "about": "Plane-wave PAW DFT on slabs in VASP 6.6.1, with no zero-point terms. A learned potential proposed the structures, r²SCAN+rVV10 converged them, and any other method is a single point on those. This sort of step missed our check against measurements. Against 4 measured apparent activation energies, of silanes with silica's OH and of water with Al–CH₃, with zero-point terms added, r²SCAN+rVV10 was off by 0.27 eV on average (31% of their mean size), and too low in 2. On the same structures the error was 0.26 eV (30%) in HSE06-D3(BJ), 0.28 eV (33%) in rev-vdW-DF2, 0.48 eV (56%) in RPBE. Of 5 differences over 0.3 eV between those cases, r²SCAN+rVV10 had the right sign in 3, and was off by 0.45 eV (55%) on average. One reference was measured in supercritical CO₂, and one is our slope through two measured rates. No barrier of a metal precursor, or on a nitride, was checked. As a rough test of energies, one molecule's ligand exchanges in r²SCAN+rVV10 released this share of a whole cycle's measured heat, which includes the film's condensation: 72% for Al₂O₃. These checks, and any counts of repeated searches, are from calculations in our DFT code, another code. On our DFT code's structures for 81 cases, VASP's barriers and energies differed from that code's by a mean 0.016 eV in r²SCAN+rVV10 (1.4% of their mean size), by 0.009 eV or less in HSE06-D3(BJ) and RPBE (under 1%), and by 0.031 eV in rev-vdW-DF2 (3%). In the 38 quickest of 64 cases that were repeated whole, r²SCAN+rVV10's values differed by a median 0.013 eV (1%). But three of those searches ended with another path or site, and had values up to fourfold, or 1.5 eV, apart. RPBE has no dispersion term, so can put a state that dispersion binds, as it does a large adsorbed molecule, far too high. The methods' agreement is therefore also counted without it. A value “on a cluster” is a hybrid's on the slab, corrected to the named method on a cluster that is cut from it, and so isn't independent of that hybrid's."}, {"for": ["F"], "about": "Plane-wave PAW DFT on slabs in VASP 6.6.1, with no zero-point terms. A learned potential proposed the structures, r²SCAN+rVV10 converged them, and any other method is a single point on those. This sort of step missed our check against measurements. Against 4 measured apparent activation energies, of silanes with silica's OH and of water with Al–CH₃, with zero-point terms added, r²SCAN+rVV10 was off by 0.27 eV on average (31% of their mean size), and too low in 2. On the same structures the error was 0.26 eV (30%) in HSE06-D3(BJ), 0.28 eV (33%) in rev-vdW-DF2, 0.48 eV (56%) in RPBE. Of 5 differences over 0.3 eV between those cases, r²SCAN+rVV10 had the right sign in 3, and was off by 0.45 eV (55%) on average. One reference was measured in supercritical CO₂, and one is our slope through two measured rates. No barrier of a metal precursor, or on a nitride, was checked. As a rough test of energies, one molecule's ligand exchanges in r²SCAN+rVV10 released this share of a whole cycle's measured heat, which includes the film's condensation: 72% for Al₂O₃. These checks, and any counts of repeated searches, are from calculations in our DFT code, another code. On our DFT code's structures for 81 cases, VASP's barriers and energies differed from that code's by a mean 0.016 eV in r²SCAN+rVV10 (1.4% of their mean size), by 0.009 eV or less in HSE06-D3(BJ) and RPBE (under 1%), and by 0.031 eV in rev-vdW-DF2 (3%). In the 38 quickest of 64 cases that were repeated whole, r²SCAN+rVV10's values differed by a median 0.013 eV (1%). But three of those searches ended with another path or site, and had values up to fourfold, or 1.5 eV, apart. RPBE has no dispersion term, so can put a state that dispersion binds, as it does a large adsorbed molecule, far too high. The methods' agreement is therefore also counted without it."}], "members": [{"member": "Br", "r²SCAN+rVV10": 0.63, "HSE06-D3(BJ)": 0.64, "rev-vdW-DF2": 0.64, "RPBE": 0.65}, {"member": "F", "note": "Its own record lists a doubt.", "r²SCAN+rVV10": 1.02, "HSE06-D3(BJ)": 0.91, "rev-vdW-DF2": 0.95, "RPBE": 1.06}, {"member": "I", "r²SCAN+rVV10": 0.56, "HSE06-D3(BJ)": 0.65, "rev-vdW-DF2": 0.58, "RPBE": 0.55}], "agreement": {"margin": 0.03, "all methods but RPBE": {"on_each_member's_sign": {"agree": 3, "disagree": 0}, "on_each_pair's_order": {"agree": 2, "disagree": 0, "too_close_to_tell": 1}}, "all methods": {"on_each_member's_sign": {"agree": 3, "disagree": 0}, "on_each_pair's_order": {"agree": 2, "disagree": 0, "too_close_to_tell": 1}}, "HSE06-D3(BJ) against r²SCAN+rVV10": {"on_each_member's_sign": {"agree": 3, "disagree": 0}, "on_each_pair's_order": {"agree": 2, "disagree": 0, "too_close_to_tell": 1}, "mean_difference": -0.00333, "mean_absolute_difference_as_percent_of_the_mean_size": 9.5, "mean_absolute_difference_in_changes_between_members_as_percent_of_their_mean_size": 43.5}, "rev-vdW-DF2 against r²SCAN+rVV10": {"on_each_member's_sign": {"agree": 3, "disagree": 0}, "on_each_pair's_order": {"agree": 3, "disagree": 0}, "mean_difference": -0.0133, "mean_absolute_difference_as_percent_of_the_mean_size": 4.5, "mean_absolute_difference_in_changes_between_members_as_percent_of_their_mean_size": 19.6}, "RPBE against r²SCAN+rVV10": {"on_each_member's_sign": {"agree": 3, "disagree": 0}, "on_each_pair's_order": {"agree": 3, "disagree": 0}, "mean_difference": 0.0167, "mean_absolute_difference_as_percent_of_the_mean_size": 3.2, "mean_absolute_difference_in_changes_between_members_as_percent_of_their_mean_size": 10.9}}}]}